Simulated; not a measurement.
{"material": "amorphous SiO₂/largely crystalline HfO₂ with an oxide layer of 50% Mo and 50% Yb", "family": "dipole layers between amorphous silica and largely crystalline hafnia", "design": {"dopant": "Yb", "codopant": "Mo", "share": 50}, "added_cations_1e14_per_cm2": {"Mo": 3.63, "Yb": 3.63}, "method": "Learned potentials made this structure. NEP89 quenched the two films, and PET-MAD relaxed them, and then, with every mass set to 25 u, melted the middle of the stack at 5000 K, held it at 3200 K for 4.5 ps, cooled it to 1400 K in 9 ps and then to 100 K, and relaxed it. r²SCAN in VASP at 420 eV (PAW, Γ point, dipole correction) then relaxed it for up to 12 steps, towards 0.12 eV/Å. Atoms tagged 0 stayed where the potentials put them, and those tagged 2 moved as one body. A threshold shift is the vacuum step of a blank, which is the same stack with a layer of HfO₂, less this stack's. The learned potential is poor for open 4f shells, so it melted Lu in place of Yb, and only the DFT relaxation tells the two apart. There Yb is trivalent, with its 4f electrons held in the core, so their levels are left out of the gap. Our DFT code has no PAW file of Eu, Gd or Yb with 4f in the core, so VASP calculated these cells. The undoped ones are our DFT code's.", "check_against_measurements": "This method missed its check: for six elements, differences between mean shifts were 0.32 V off, where 0.25 was allowed and predicting no change gives 0.44. That supports a large change's direction, and not its size. The other quantities are unchecked. No measured shift was compared for Mo. No measured shift was compared for Yb.", "limits": "There is no silicon channel, gate metal or fixed charge, and the layer was put at the interface by hand. The potentials have no explicit long-range electrostatics. PET-MAD's energies favour large dipoles more than r²SCAN's do, so it probably exaggerates differences between layers. The slab's free faces can set its gap. The melt's height is fixed by an assumed volume for each oxide, which the added thickness mostly repeats.", "note": "This is one small glass. Its step scatters from glass to glass by 0.6 to 1.2 V, depending on the layer, so only the mean of many is a prediction. A state's shares are of its weight inside VASP's PAW spheres, and another division would give other shares.", "zero_of_the_shifts": "The blank only adds HfO₂ to HfO₂, which should shift nothing, yet its vacuum step lies 0.26 ± 0.05 V from that of the stack with no layer, for an unknown cause. So the zero of these shifts is unsure by about that much, and those from the blank were mostly more negative than the measured ones. This layer's mean shift is negative from the blank and positive from the stack with no layer, so the calculation doesn't show which way it moves a threshold.", "threshold_shift_of_all_cells_V": {"mean": -0.118, "standard_error": 0.078, "cells": 128, "mean_from_the_stack_with_no_layer": 0.147}, "r2SCAN": {"vacuum_step_hafnia_less_silica_eV": -0.441, "slab_gap_eV": 2.904, "highest_filled_state_shares": {"O": 0.95, "Si": 0.02, "Hf": 0.0, "Yb": 0.03, "Mo": 0.01}, "lowest_empty_state_shares": {"O": 0.25, "Si": 0.0, "Hf": 0.04, "Yb": 0.04, "Mo": 0.68}, "threshold_shift_V": -1.388, "largest_force_left_eV_per_angstrom": 0.083, "dopants": {"Mo": {"effective_coordination_number": 4.09, "oxygen_bond_angstrom": 1.794, "share_of_its_oxygens_on_Si": 0.11, "share_of_its_oxygens_on_Hf": 0.39}, "Yb": {"effective_coordination_number": 5.74, "oxygen_bond_angstrom": 2.225, "share_of_its_oxygens_on_Si": 0.21, "share_of_its_oxygens_on_Hf": 0.37}}, "Si_O_Si_bridges": 45, "oxygens_on_one_Si": 5, "O_O_bonds": 0}, "structure_from_the_learned_potentials": {"cell_angstrom": [10.5, 10.5, 30.0], "elements": "O O Si O O Si O O O O Si Si O Si O O Si Si Si O Si O O O Si Si O O O O Si Si O O O O Si O O O O O Si O Si Si O Si O O O O Si O O O O O O O O Si O Si Si Si O O Si O O O O O Hf O O O O O O Hf Hf Hf Hf O Hf Hf O O O O O O O Hf O Hf O O O O O O Hf O Hf Hf O O Hf O Hf O O O O O Hf Hf Hf O O Hf O O O Hf O O O Hf Hf O O Hf O O O O Hf Hf O O Yb O O O O O O O Yb O Mo Yb O O Yb O Mo O O Mo Mo O O O O O", "tags": "10011100110111100111001010010100011010000001010000110001011001111111010121122121211112211111222221211221122211222122111111112222111221221211222211111111111111111111111111", "positions_angstrom": [[8.847, 3.766, 12.25], [4.109, 6.675, 7.447], [1.584, 4.051, 7.97], [0.688, 5.624, 11.457], [7.436, 5.545, 10.977], [1.516, 4.278, 11.062], [2.352, 7.379, 5.694], [8.678, 5.124, 7.588], [3.985, 1.713, 10.376], [8.868, 3.328, 9.674], [1.629, 8.667, 6.415], [7.973, 5.151, 12.478], [0.546, 7.699, 13.079], [1.271, 9.156, 9.455], [6.367, 9.16, 12.423], [1.655, 8.47, 8.041], [7.398, 9.168, 8.504], [1.347, 7.062, 11.84], [9.246, 10.185, 10.735], [4.704, 3.24, 15.795], [3.836, 0.393, 6.272], [2.869, 3.189, 7.502], [2.867, 6.929, 12.255], [0.127, 3.354, 7.806], [3.754, 5.582, 12.452], [7.943, 5.652, 6.224], [7.91, 9.407, 5.404], [10.309, 9.93, 9.55], [6.96, 10.434, 7.583], [1.211, 8.009, 10.545], [5.672, 6.67, 7.867], [6.789, 10.482, 5.962], [5.194, 10.15, 5.722], [2.383, 10.272, 9.772], [4.766, 2.461, 12.872], [5.534, 3.272, 6.629], [9.465, 7.943, 13.025], [0.074, 8.82, 5.927], [6.182, 8.06, 8.563], [6.534, 6.389, 6.536], [7.602, 4.289, 5.351], [2.514, 9.981, 6.02], [3.943, 3.288, 6.273], [4.987, 9.849, 10.066], [9.007, 8.393, 6.129], [6.192, 10.025, 11.14], [3.984, 0.674, 7.878], [2.973, 6.073, 6.441], [8.116, 2.613, 7.254], [3.692, 1.853, 5.518], [0.578, 2.967, 11.226], [1.889, 4.376, 9.509], [9.042, 3.619, 8.102], [3.614, 4.779, 5.619], [7.008, 1.477, 5.318], [4.863, 5.815, 11.281], [8.846, 6.849, 5.576], [2.849, 4.277, 11.961], [6.902, 4.833, 13.576], [8.65, 8.45, 7.728], [5.913, 5.393, 8.835], [3.839, 0.381, 9.471], [9.18, 1.206, 11.212], [9.467, 2.833, 11.106], [5.193, 2.248, 11.325], [6.0, 5.091, 10.427], [8.774, 6.527, 12.851], [5.844, 3.496, 10.596], [7.038, 2.917, 6.088], [7.668, 9.761, 10.046], [1.665, 5.462, 7.192], [6.352, 1.104, 11.389], [0.406, 6.029, 24.676], [9.312, 1.065, 15.489], [2.614, 4.3, 20.516], [8.046, 7.77, 22.667], [5.326, 0.775, 22.862], [3.339, 0.992, 14.903], [8.091, 2.518, 24.621], [3.917, 9.528, 20.991], [0.401, 2.529, 24.681], [5.112, 9.57, 19.277], [2.532, 7.794, 20.571], [0.004, 6.057, 19.505], [5.088, 6.141, 18.974], [0.399, 9.532, 24.682], [6.798, 4.27, 24.248], [7.726, 7.727, 20.548], [9.058, 7.701, 19.027], [0.841, 10.023, 14.617], [6.627, 5.872, 20.43], [9.165, 5.707, 16.806], [8.046, 4.267, 22.663], [8.091, 9.515, 24.627], [5.326, 4.275, 22.858], [1.548, 7.78, 24.253], [0.076, 0.777, 22.865], [2.467, 0.816, 20.558], [2.796, 7.786, 22.666], [3.916, 2.567, 21.031], [9.172, 9.509, 20.957], [8.046, 0.766, 22.669], [5.326, 7.778, 22.86], [1.009, 0.838, 19.008], [5.184, 2.438, 19.418], [0.074, 7.779, 22.866], [4.21, 2.525, 23.148], [6.797, 7.77, 24.251], [4.191, 4.23, 19.048], [7.376, 3.467, 16.003], [1.546, 0.78, 24.256], [8.095, 6.014, 24.622], [9.462, 2.524, 23.15], [6.552, 2.425, 20.942], [5.65, 2.523, 24.676], [2.842, 9.531, 24.626], [3.945, 6.055, 20.893], [9.171, 2.489, 20.91], [7.701, 4.158, 20.602], [10.449, 9.528, 19.267], [10.442, 2.555, 19.279], [6.621, 9.511, 20.749], [1.109, 4.335, 19.008], [7.76, 0.698, 20.541], [2.797, 4.278, 22.662], [2.847, 6.03, 24.617], [2.844, 2.533, 24.624], [9.464, 6.024, 23.149], [8.912, 8.674, 14.371], [9.082, 4.533, 19.188], [6.749, 5.581, 17.633], [9.46, 9.526, 23.153], [6.795, 0.77, 24.253], [6.412, 7.89, 18.853], [5.653, 6.023, 24.672], [4.214, 6.026, 23.144], [9.168, 6.106, 21.079], [0.076, 4.274, 22.864], [1.426, 6.006, 20.916], [3.86, 7.835, 19.035], [1.551, 4.277, 24.251], [4.209, 9.527, 23.151], [5.648, 9.523, 24.679], [2.797, 0.784, 22.669], [6.469, 9.115, 14.601], [1.068, 7.738, 19.091], [9.354, 2.811, 17.478], [6.956, 3.349, 18.708], [4.338, 8.466, 14.74], [8.98, 0.65, 18.926], [10.327, 9.364, 17.158], [4.188, 5.435, 13.946], [7.71, 1.155, 17.041], [3.888, 0.85, 19.111], [8.183, 4.303, 17.322], [7.808, 7.559, 17.138], [1.43, 2.586, 20.774], [6.381, 0.746, 18.844], [5.756, 5.291, 15.254], [2.22, 8.294, 16.554], [9.921, 9.927, 15.508], [4.838, 9.451, 17.203], [4.401, 6.404, 16.93], [4.727, 1.908, 14.67], [3.885, 8.118, 16.405], [6.136, 0.858, 15.117], [1.401, 9.561, 20.751], [7.752, 9.614, 16.44], [9.261, 9.079, 11.867], [6.672, 7.23, 15.413]]}, "structure_after_r2SCAN": {"cell_angstrom": [10.5, 10.5, 30.0], "elements": "O O Si O O Si O O O O Si Si O Si O O Si Si Si O Si O O O Si Si O O O O Si Si O O O O Si O O O O O Si O Si Si O Si O O O O Si O O O O O O O O Si O Si Si Si O O Si O O O O O Hf O O O O O O Hf Hf Hf Hf O Hf Hf O O O O O O O Hf O Hf O O O O O O Hf O Hf Hf O O Hf O Hf O O O O O Hf Hf Hf O O Hf O O O Hf O O O Hf Hf O O Hf O O O O Hf Hf O O Yb O O O O O O O Yb O Mo Yb O O Yb O Mo O O Mo Mo O O O O O", "tags": "10011100110111100111001010010100011010000001010000110001011001111111010121122121211112211111222221211221122211222122111111112222111221221211222211111111111111111111111111", "positions_angstrom": [[8.8, 3.805, 12.25], [4.109, 6.675, 7.447], [1.584, 4.051, 7.97], [0.664, 5.661, 11.444], [7.416, 5.586, 10.97], [1.496, 4.315, 11.064], [2.352, 7.379, 5.694], [8.678, 5.124, 7.588], [3.97, 1.74, 10.362], [8.854, 3.342, 9.672], [1.629, 8.667, 6.415], [7.943, 5.205, 12.482], [0.516, 7.734, 13.103], [1.262, 9.176, 9.45], [6.403, 9.207, 12.396], [1.655, 8.47, 8.041], [7.398, 9.168, 8.504], [1.301, 7.106, 11.846], [9.254, 10.221, 10.718], [4.582, 3.389, 15.812], [3.836, 0.393, 6.272], [2.869, 3.189, 7.502], [2.83, 6.985, 12.224], [0.127, 3.354, 7.806], [3.731, 5.653, 12.428], [7.943, 5.652, 6.224], [7.91, 9.407, 5.404], [10.312, 9.98, 9.522], [6.96, 10.434, 7.583], [1.154, 8.042, 10.545], [5.672, 6.67, 7.867], [6.789, 10.482, 5.962], [5.194, 10.15, 5.722], [2.393, 10.27, 9.769], [4.668, 2.426, 12.892], [5.534, 3.272, 6.629], [9.433, 7.999, 13.029], [0.074, 8.82, 5.927], [6.182, 8.06, 8.563], [6.534, 6.389, 6.536], [7.602, 4.289, 5.351], [2.514, 9.981, 6.02], [3.943, 3.288, 6.273], [5.01, 9.888, 10.044], [9.007, 8.393, 6.129], [6.208, 10.074, 11.122], [3.984, 0.674, 7.878], [2.973, 6.073, 6.441], [8.116, 2.613, 7.254], [3.692, 1.853, 5.518], [0.551, 3.01, 11.234], [1.879, 4.381, 9.508], [9.042, 3.619, 8.102], [3.614, 4.779, 5.619], [7.008, 1.477, 5.318], [4.834, 5.888, 11.25], [8.846, 6.849, 5.576], [2.839, 4.331, 11.95], [6.846, 4.922, 13.565], [8.65, 8.45, 7.728], [5.913, 5.393, 8.835], [3.839, 0.398, 9.473], [9.16, 1.236, 11.21], [9.44, 2.866, 11.119], [5.148, 2.274, 11.354], [5.978, 5.126, 10.438], [8.761, 6.574, 12.837], [5.8, 3.545, 10.669], [7.038, 2.917, 6.088], [7.674, 9.798, 10.026], [1.665, 5.462, 7.192], [6.332, 1.152, 11.384], [0.177, 6.2, 24.61], [9.113, 1.192, 15.425], [2.424, 4.474, 20.463], [7.817, 7.941, 22.601], [5.097, 0.946, 22.796], [3.166, 1.153, 15.026], [7.862, 2.689, 24.556], [3.709, 9.697, 20.935], [0.172, 2.7, 24.615], [4.917, 9.73, 19.232], [2.333, 7.961, 20.513], [-0.189, 6.228, 19.456], [4.914, 6.312, 18.933], [0.17, 9.703, 24.617], [6.57, 4.44, 24.183], [7.538, 7.901, 20.502], [8.88, 7.89, 18.992], [0.667, 10.19, 14.502], [6.449, 6.032, 20.366], [9.041, 5.854, 16.851], [7.818, 4.438, 22.598], [7.862, 9.686, 24.562], [5.097, 4.446, 22.793], [1.319, 7.951, 24.188], [-0.153, 0.948, 22.799], [2.27, 0.985, 20.508], [2.567, 7.957, 22.601], [3.708, 2.73, 20.972], [8.961, 9.676, 20.918], [7.817, 0.938, 22.603], [5.097, 7.949, 22.795], [0.81, 1.022, 19.007], [4.989, 2.598, 19.379], [-0.155, 7.95, 22.801], [3.982, 2.696, 23.082], [6.568, 7.941, 24.186], [4.028, 4.401, 19.022], [7.241, 3.625, 15.973], [1.317, 0.95, 24.191], [7.867, 6.185, 24.556], [9.233, 2.695, 23.085], [6.339, 2.591, 20.901], [5.421, 2.694, 24.61], [2.613, 9.702, 24.561], [3.743, 6.218, 20.851], [8.956, 2.644, 20.868], [7.491, 4.305, 20.556], [10.265, 9.704, 19.237], [10.268, 2.742, 19.276], [6.418, 9.678, 20.69], [0.927, 4.498, 18.976], [7.554, 0.86, 20.494], [2.568, 4.449, 22.597], [2.618, 6.201, 24.551], [2.615, 2.704, 24.559], [9.235, 6.195, 23.084], [8.836, 8.76, 14.338], [8.92, 4.666, 19.191], [6.59, 5.72, 17.612], [9.231, 9.698, 23.088], [6.566, 0.941, 24.188], [6.231, 8.048, 18.819], [5.424, 6.194, 24.607], [3.985, 6.197, 23.079], [8.976, 6.303, 21.021], [-0.153, 4.445, 22.799], [1.236, 6.173, 20.847], [3.685, 7.985, 19.007], [1.322, 4.448, 24.186], [3.98, 9.698, 23.086], [5.42, 9.694, 24.614], [2.568, 0.955, 22.604], [6.414, 9.236, 14.574], [0.877, 7.909, 19.053], [9.196, 2.934, 17.466], [6.788, 3.488, 18.676], [4.277, 8.662, 14.644], [8.78, 0.784, 18.897], [10.269, 9.605, 17.134], [4.15, 5.516, 13.927], [7.571, 1.275, 17.021], [3.702, 1.009, 19.078], [8.041, 4.43, 17.321], [7.662, 7.671, 17.139], [1.236, 2.766, 20.747], [6.184, 0.914, 18.799], [5.701, 5.4, 15.263], [2.099, 8.419, 16.381], [9.79, 10.073, 15.472], [4.675, 9.593, 17.166], [4.283, 6.565, 16.876], [4.577, 2.02, 14.729], [3.778, 8.268, 16.296], [5.969, 0.952, 15.191], [1.207, 9.729, 20.701], [7.668, 9.718, 16.402], [9.273, 9.106, 11.832], [6.554, 7.357, 15.391]]}, "run_times": ["melt and quench of 2 cells with the learned potential PET-MAD, 64 runs (170 atoms): 2,215 to 4,688 s each on 4 vCPUs (AMD EPYC, Intel Xeon).", "r²SCAN relaxation in VASP, 128 runs (170 atoms): 1,305 to 7,396 s each on 16 vCPUs (AMD EPYC, Intel Xeon).", "HSE06 single point in VASP, 4 runs (170 atoms): 1,923 to 3,424 s each on 16 vCPUs (AMD EPYC, Intel Xeon)."]}